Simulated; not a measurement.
{"formula": "Ti3W", "space_group": "Fm-3m", "property": "magnetic ground state among collinear orders", "method": {"name": "r²SCAN", "program": "dft", "known_error": "On metals with no moment on V to Ni or in an f shell in our tests, it told rightly whether a magnet has a net moment or is an antiferromagnet in 4 of 7, gave moments to 7 of 18 that have no magnetic order, and made weak magnets' moments several times too large. Its competing phases and elements may have used one too. Put on one zero, their energies agreed within 0.13 meV per atom in nine of ten, but about one magnetic run in fifty ended in another state."}, "notes": ["The moments are spins alone, and a site's is that within a sphere whose radius is about 0.4 of its atom's shortest bond.", "A label such as Ti1 counts that element's sites, in the structure's order.", "The values with spin–orbit coupling rest on a further run, with no atom moved and the spins started along c. All the others leave it out.", "The polarisation is averaged over about 0.1 eV.", "r²SCAN can give a metal moments that are too large, or that the real one lacks, and can choose the wrong order."], "caution": "Some of these results are doubtful; see the notes after them.", "structure": {"cell": {"a": 6.418}, "sites": [["Ti", "4a", 0, 0, 0], ["Ti", "8c", 0.25, 0.25, 0.25], ["W", "4b", 0.5, 0.5, 0.5]], "relaxed_in": "r²SCAN", "starting_structure": "an ordered model of a disordered alloy, made by putting other elements into a structure from the Materials Project or the Crystallography Open Database and relaxing it with the learned potential PET-OMat"}, "values": {"magnetic_order": "ferromagnetic", "kind_of_order_is_decided_in_this_method": true, "net_moment_μB_per_formula_unit": 2.17, "magnetisation_T": 0.38, "site_moments_μB": {"Ti1": 0.98, "Ti2": 0.5, "W": -0.42}, "spin_polarisation_at_fermi_level_percent": 16, "with_spin_orbit": {"sizes_of_spin_moments_μB": {"Ti": {"from": 0.5, "to": 0.98}, "W": 0.42}, "net_spin_moment_μB_per_formula_unit": 2.15}, "without_it_on_the_same_k_points": {"sizes_of_spin_moments_μB": {"Ti": {"from": 0.5, "to": 0.98}, "W": 0.42}, "net_spin_moment_μB_per_formula_unit": 2.18}, "list_of_orders": [{"order": "parallel spins", "energy_meV_per_magnetic_atom": 0}, {"order": "spins opposed in 2/3 of the Ti1–Ti1 pairs at 4.54 Å (0.6 μB on only 1/3 of the Ti and 0.1 μB on W)", "energy_meV_per_magnetic_atom": 35}, {"order": "spins opposed in half of the Ti1–Ti1 pairs at 4.54 Å (0.6 μB on only 1/3 of the Ti and 0.1 μB on W)", "energy_meV_per_magnetic_atom": 39}]}, "ground_state": {"method": "r²SCAN", "program": "dft", "energy_above_hull_meV_per_atom": 81}, "notes_on_the_results": {"notes": ["By their coarse meshes of k-points, the list's energies can be several meV off.", "Another structure of this formula, one from Alexandria in space group P2_1/m, lies 12 meV per atom below the crystal.", "The opposed moments on W are too small to count in the order's name, and over 0.5 μB they would make it ferrimagnetic.", "This is the lowest state found from 12 collinear starts. The list's distances and energies, per Ti, are from rougher runs with fewer k-points, on the structure relaxed from parallel spins. With the two compared states relaxed and with the full k-points, the best other state lies 35 meV per Ti higher. The list leaves out the state without moments, which lies at +44."]}}